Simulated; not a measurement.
{"subject": "Segregation of Ti to the coincidence interface of Mo(110) with Ti-terminated TiN(111)", "series": ["Guests at the coincidence interface of Mo(110) with Ti-terminated TiN(111), in which the guest changes", "Ti at the interfaces of Mo (bcc), in which the other material or the faces that meet changes"], "method": "Plane-wave PAW r²SCAN, at a cutoff of 510 eV, with no spin–orbit coupling, zero-point energy or entropy. The periodic cell has 175 sites and one guest for every 0.98 nm² of the interface, 7.7 Å from its images. Its size is fixed, and its second interface, whose atoms are held, is 13.5 Å away across the Mo. The learned potential PET-MAD proposed forms at the interface from 43 starts. r²SCAN relaxed 15 of those forms, mostly the likeliest to be lowest. The perfect crystal, in a cell of 128 sites, was searched likewise. The starts had the guest both on sites and in holes, and an atom that it replaces goes to the perfect crystal. A guest beside a vacancy wasn't tried, and a large one may lie lower there. Nor was it tried on the sites of the TiN or inside that, where it may lie lower. Relaxations ran to 0.015 eV/Å, looser than the program's default, on 4 k-points with a Gaussian smearing of 0.25 eV. Each energy is a single point on 24 k-points, at a smearing of 0.15 eV, with a search for lower electronic states, extrapolated to no smearing. In those the program solves a few k-points and interpolates to the rest, which isn't its default, and the search's trials take a coarser mesh. The other cells' meshes are about as dense. The other methods are such single points on r²SCAN's lowest structures, scaled to their own volume of Mo: PBEsol (480 eV, lengths × 0.9932) and RPBE (480 eV, lengths × 1.008). Neighbours are an element's atoms up to 1.25 times as far as its nearest. A segregation energy is a form's energy less that of the guest's lowest form in the perfect crystal, so a negative one means that the interface binds it. Whether the guest would dissolve or precipitate isn't tested.", "known_errors": "In our tests on 6 cases at interfaces, twice the area moved the lowest segregation energy by 0.04 eV on average (8% of the mean size, and at most 0.11 eV), and the change in the work of separation by 0.07 eV on average (8% of the mean size, and at most 0.18 eV). Harder searches on other potentials found a form over 0.05 eV lower, in the bulk or at the interface, in none of 20 random cases, and on the faces in 4 of 20. None of those tests had a compound wire or SiO2. ", "lab_check": "Too few measurements could be compared to pass or fail our segregation energies at interfaces. Against the only one, a loosely measured enthalpy at Al's interface with Al₂O₃, r²SCAN bound the guest too weakly, by 57% of the measured size.", "clean_interface": {"method": "r²SCAN", "surface_cells_of_wire_and_partner": [14, 13], "angle_between_their_shortest_lattice_vectors_deg": 0.8, "wire_strain_percent": 0, "partner_principal_strains_percent": [0.2, -2.7], "wire_thickness_A": 13.5, "partner_thickness_A": 9.7, "wire_atoms_in_a_full_layer": 14, "wire_atoms_added_at_the_interface": 0, "wires_outer_layers": [{"atoms": 14, "spacing_from_the_partners_first_layer_A": 2.35}], "pairs_across_the_interface": {"Mo-N": {"shortest_A": 3.59}, "Mo-Ti": {"shortest_A": 2.71, "within_3.77_A": {"pairs_per_nm2": 51.9, "mean_A": 3.07}}}, "work_of_separation_J_m2": 5.09, "work_of_parting_one_layer_within_the_wire_J_m2": 6.05, "found_by": "learned potentials' searches over translations and the number of the wire's atoms, with the lowest forms relaxed in r²SCAN. The orientation and termination were chosen, and the interface was kept sharp."}, "in_the_perfect_crystal": [{"form": "in place of Mo", "r²SCAN": {"site_without_the_guest": {"neighbours": "14 Mo at a mean 2.91 Å", "Voronoi_volume_A3": 15.6}, "guest_to_neighbours_A": {"Mo": [2.74, 2.74, 2.74, 2.74, 2.74, 2.74, 2.74, 2.74, 3.14, 3.14, 3.14, 3.14, 3.14, 3.14]}, "guest_Voronoi_volume_A3": 15.8, "largest_move_of_the_host_A": 0.01, "guest_Bader_charge_e": 1.21, "guest_Hirshfeld_moment_muB": 0.0}, "PBEsol": {"guest_Hirshfeld_moment_muB": 0.0}, "RPBE": {"guest_Hirshfeld_moment_muB": 0.0}}], "at_the_interface": [{"form": "in place of Mo, 3.4 Å from the plane (the tightest site)", "such_places_per_nm2": 1.02, "r²SCAN": {"site_without_the_guest": {"neighbours": "14 Mo at a mean 2.90 Å", "Voronoi_volume_A3": 15.5}, "guest_to_neighbours_A": {"Mo": [2.68, 2.73, 2.74, 2.74, 2.74, 2.75, 2.75, 2.78, 3.1, 3.13, 3.14, 3.14, 3.14, 3.15]}, "guest_Voronoi_volume_A3": 15.7, "largest_move_of_the_host_A": 0.02, "guest_Bader_charge_e": 1.2, "guest_Hirshfeld_moment_muB": 0.0, "segregation_energy_eV": 0.16}, "PBEsol": {"guest_Hirshfeld_moment_muB": 0.0}, "RPBE": {"guest_Hirshfeld_moment_muB": 0.0}}, {"form": "in place of Mo, 3.4 Å from the plane", "such_places_per_nm2": 1.02, "r²SCAN": {"site_without_the_guest": {"neighbours": "14 Mo at a mean 2.90 Å", "Voronoi_volume_A3": 15.6}, "guest_to_neighbours_A": {"Mo": [2.67, 2.74, 2.74, 2.74, 2.74, 2.75, 2.75, 2.76, 3.11, 3.14, 3.14, 3.14, 3.14, 3.15]}, "guest_Voronoi_volume_A3": 15.7, "largest_move_of_the_host_A": 0.02, "guest_Bader_charge_e": 1.2, "guest_Hirshfeld_moment_muB": 0.0, "segregation_energy_eV": 0.16}}, {"form": "in place of Mo, 3.4 Å from the plane", "such_places_per_nm2": 1.02, "r²SCAN": {"site_without_the_guest": {"neighbours": "14 Mo at a mean 2.90 Å", "Voronoi_volume_A3": 15.6}, "guest_to_neighbours_A": {"Mo": [2.7, 2.72, 2.74, 2.74, 2.74, 2.75, 2.75, 2.78, 3.09, 3.13, 3.13, 3.14, 3.14, 3.16]}, "guest_Voronoi_volume_A3": 15.7, "largest_move_of_the_host_A": 0.02, "guest_Bader_charge_e": 1.2, "guest_Hirshfeld_moment_muB": 0.0, "segregation_energy_eV": 0.17}}, {"form": "in place of Mo, 3.4 Å from the plane", "such_places_per_nm2": 1.02, "r²SCAN": {"site_without_the_guest": {"neighbours": "14 Mo at a mean 2.91 Å", "Voronoi_volume_A3": 15.6}, "guest_to_neighbours_A": {"Mo": [2.68, 2.74, 2.74, 2.74, 2.74, 2.75, 2.75, 2.76, 3.13, 3.13, 3.14, 3.14, 3.15, 3.15]}, "guest_Voronoi_volume_A3": 15.7, "largest_move_of_the_host_A": 0.02, "guest_Bader_charge_e": 1.2, "guest_Hirshfeld_moment_muB": 0.0, "segregation_energy_eV": 0.17}}, {"form": "in place of Mo, 3.4 Å from the plane", "such_places_per_nm2": 1.02, "r²SCAN": {"site_without_the_guest": {"neighbours": "14 Mo at a mean 2.90 Å", "Voronoi_volume_A3": 15.6}, "guest_to_neighbours_A": {"Mo": [2.71, 2.73, 2.73, 2.73, 2.74, 2.75, 2.76, 2.77, 3.11, 3.12, 3.13, 3.13, 3.14, 3.16]}, "guest_Voronoi_volume_A3": 15.7, "largest_move_of_the_host_A": 0.03, "guest_Bader_charge_e": 1.19, "guest_Hirshfeld_moment_muB": 0.0, "segregation_energy_eV": 0.18}}, {"form": "in place of Mo, 3.4 Å from the plane", "such_places_per_nm2": 1.02, "r²SCAN": {"site_without_the_guest": {"neighbours": "14 Mo at a mean 2.90 Å", "Voronoi_volume_A3": 15.6}, "guest_to_neighbours_A": {"Mo": [2.71, 2.72, 2.73, 2.73, 2.74, 2.74, 2.76, 2.79, 3.11, 3.12, 3.12, 3.12, 3.15, 3.16]}, "guest_Voronoi_volume_A3": 15.7, "largest_move_of_the_host_A": 0.03, "guest_Bader_charge_e": 1.19, "guest_Hirshfeld_moment_muB": 0.0, "segregation_energy_eV": 0.18}}, {"form": "in place of Mo, 1.2 Å from the plane (the roomiest site)", "such_places_per_nm2": 1.02, "r²SCAN": {"site_without_the_guest": {"neighbours": "10 Mo at a mean 2.91 Å, 3 Ti at a mean 2.97 Å and 3 N at a mean 3.97 Å", "Voronoi_volume_A3": 16.5}, "guest_to_neighbours_A": {"Mo": [2.71, 2.74, 2.76, 2.76, 2.77, 2.78, 3.12, 3.13, 3.17, 3.18], "Ti": [2.82, 2.86, 3.29], "N": [3.69, 4.12, 4.14]}, "guest_Voronoi_volume_A3": 16.7, "largest_move_of_the_host_A": 0.05, "guest_Bader_charge_e": 1.03, "guest_Hirshfeld_moment_muB": 0.0, "segregation_energy_eV": 0.38}}], "lowest_form": {"segregation_energy_eV": {"r²SCAN": 0.16, "PBEsol": 0.14, "RPBE": 0.14}, "agreement": "The methods agree on the sign. In r²SCAN, PBEsol and RPBE the guest prefers the bulk. They span 0.02 eV, or 12% of the largest."}, "cohesion": {"method": "The cell is parted between its two materials by 13 Å of vacuum, with a dipole correction, and relaxed. The change in the work of separation is the guest's energy on the faces less that in its lowest form at the interface (Rice and Wang's measure), so a positive one strengthens it and a negative one embrittles it. This is ideal brittle parting, with no plasticity, and it matters only as far as the guest gathers there. r²SCAN relaxed 3 of the potential's forms on the faces. The two materials stay joined at the cell's second interface.", "lab_check": "This sort missed its lab check, of the sign of a guest's effect on adhesion. With the guest in the lowest form that counted on either face, r²SCAN (in some cases r²SCAN+rVV10) had the right sign in 12 of 13 cases where it lowers a measured adhesion, and in 6 of 11 where it raises one (3 of 11 before we found values on oxides' faces unsound, and stopped counting them). With the guest kept on the wire's face those were 9 of 13 and 9 of 11. Most of the measurements are loose, and a bare face can be far more reactive than a real one.", "doubts": ["Some of these results are doubtful; see the notes after them."], "with_the_guest_on_the_face_of_the_wire": {"form": "in place of Mo, in the outermost plane of the face of Mo", "r²SCAN": {"site_without_the_guest": {"neighbours": "10 Mo at a mean 2.87 Å"}, "guest_to_neighbours_A": {"Mo": [2.74, 2.74, 2.77, 2.77, 2.77, 2.77, 3.13, 3.13, 3.13, 3.13]}, "largest_move_of_the_host_A": 0.04, "guest_Bader_charge_e": 1.06, "guest_Hirshfeld_moment_muB": 0.0, "change_in_work_function_eV": -0.02, "segregation_energy_eV": -0.11}, "PBEsol": {"guest_Hirshfeld_moment_muB": 0.0}, "RPBE": {"guest_Hirshfeld_moment_muB": 0.0}, "change_in_work_of_separation_eV_per_guest": {"r²SCAN": -0.27, "PBEsol": -0.25, "RPBE": -0.24}, "at_this_coverage": {"r²SCAN": {"J_m2": -0.04, "percent_of_the_clean_work": -0.9}}, "agreement": "The methods agree on the sign. In r²SCAN, PBEsol and RPBE it lowers the work of separation of the interface. They span 0.03 eV, or 11% of the largest."}, "with_the_guest_on_the_face_of_the_other_material": {"form": "added, 2.1 Å beyond the outermost plane of the face of TiN", "r²SCAN": {"guest_to_neighbours_A": {"Ti": [2.68, 2.68, 2.69], "N": [3.64, 3.68, 3.68]}, "largest_move_of_the_host_A": 0.05, "guest_Bader_charge_e": -0.03, "guest_Hirshfeld_moment_muB": 1.96, "change_in_work_function_eV": -0.76, "segregation_energy_eV": 1.39}, "PBEsol": {"guest_Hirshfeld_moment_muB": 1.6}, "RPBE": {"guest_Hirshfeld_moment_muB": 1.75}, "change_in_work_of_separation_eV_per_guest": {"r²SCAN": 1.23, "PBEsol": 1.65, "RPBE": 1.33}, "at_this_coverage": {"r²SCAN": {"J_m2": 0.2, "percent_of_the_clean_work": 3.9}}, "agreement": "The methods agree on the sign. In r²SCAN, PBEsol and RPBE it raises the work of this parting, which isn't the easiest. They span 0.42 eV, or 25% of the largest."}, "notes_on_the_results": {"doubts": ["In r²SCAN, PBEsol and RPBE, on the faces, the cell without the guest is magnetic, and the guest can change its moments."]}}, "structure": {"about": "The lowest form at the interface, relaxed in r²SCAN, in Å, from the guest outwards. The interface is normal to z.", "cell": [[7.276, 2.573, 0.0], [-1.819, 12.863, 0.0], [1.408, 1.398, 23.122]], "atoms": "Ti 0.00 0.00 0.00; Mo -0.86 -1.26 2.20; Mo 0.90 1.29 -2.23; Mo 0.90 -2.59 -0.04; Mo 2.74 0.00 -0.02; Mo -0.93 2.58 0.02; Mo -2.75 0.01 0.01; Mo -0.93 -1.29 -2.24; Mo 0.98 1.32 2.24; Mo 1.82 -1.24 2.18; Mo -1.77 1.30 2.23; Mo 1.79 -1.28 -2.23; Mo 1.81 2.56 0.02; Mo -1.83 1.28 -2.21; Mo -1.82 -2.56 -0.02; Mo 3.61 -2.57 -0.03; Mo -0.02 3.86 -2.21; Mo -0.03 3.85 2.24; Mo -0.07 -3.87 2.22; Mo -0.02 -3.86 -2.24; Mo -3.66 2.57 0.03; Mo -0.02 0.00 -4.47; Mo -3.65 -1.29 -2.23; Mo 3.71 1.32 2.21; Ti 0.44 0.05 4.56; Ti -2.48 0.05 4.56; Mo 2.65 -3.88 2.22; Mo 2.71 3.86 -2.21; Mo 0.89 5.14 0.02; Mo -0.93 2.57 -4.45; Mo 2.72 -3.86 -2.24; Mo 2.71 0.00 -4.47; Mo -2.75 3.86 -2.21; Mo -0.95 -5.14 -0.02; Mo -2.77 -3.85 2.21; Mo 0.90 -2.57 -4.47; Mo 2.73 3.87 2.24; Mo -2.76 0.00 -4.46; Mo -2.79 3.83 2.23; Mo -2.75 -3.86 -2.24; Ti -0.95 -2.53 4.58; Ti -1.00 2.64 4.56; Mo 1.79 2.56 -4.44; Mo 1.78 -5.14 -0.01; Mo -1.85 5.13 0.01; Mo -1.84 -2.57 -4.47; Ti 1.90 2.63 4.56; Ti 2.03 -2.53 4.58; Ti 3.37 0.04 4.57; N -0.98 -0.81 5.76; N 0.45 1.77 5.76; N 1.96 -0.80 5.76; Mo -3.66 2.57 -4.44; Mo 3.62 -2.57 -4.47; N -2.47 1.78 5.76; N 0.59 -3.36 5.75; Mo -1.00 6.39 2.21; Mo 4.51 -5.15 0.01; Mo 0.89 5.14 -4.44; Mo 0.88 1.28 -6.69; Mo 0.89 -6.43 -2.22; Mo -0.93 -5.15 -4.46; Ti 0.72 -5.08 4.58; Mo -0.94 -1.29 -6.70; N 3.37 1.77 5.76; Ti 0.47 5.21 4.56; Mo 1.74 6.40 2.22; Mo 1.80 6.43 -2.21; Mo 1.80 -5.15 -4.46; Mo -1.84 5.14 -4.44; Mo -1.85 1.28 -6.68; Mo -1.84 -6.44 -2.22; Mo 1.80 -1.28 -6.71; N -2.37 -3.37 5.76; Ti -1.01 0.92 6.95; Mo -1.90 -6.47 2.21; Ti 0.53 -1.66 6.96; Ti -2.26 -5.09 4.59; Ti 1.92 0.91 6.95; N -1.03 4.36 5.75; Ti -2.46 5.21 4.56; N 1.89 4.36 5.75; N 3.55 -3.36 5.75; Ti -2.42 -1.66 6.96; Mo -0.03 3.85 -6.65; Ti 3.38 5.21 4.56; Mo -0.01 -3.85 -6.70; Mo -3.67 -1.29 -6.69; Ti 3.69 -5.08 4.57; Ti 0.42 3.50 6.96; Ti 3.47 -1.65 6.96; Mo 2.69 3.85 -6.67; Mo -2.75 3.86 -6.65; Ti -2.51 3.50 6.96; Ti -0.85 -4.22 6.97; Mo 2.73 -3.86 -6.69; Mo -2.74 -3.85 -6.71; N -3.96 4.37 5.74; N 0.49 0.06 8.22; N -0.76 -5.93 5.74; Ti 2.10 -4.22 6.97; Ti 3.34 3.49 6.96; N -2.44 0.06 8.22; N -0.92 -2.52 8.23; N -1.01 2.63 8.21; N 2.02 -2.52 8.23; N 1.91 2.63 8.22; N 3.42 0.06 8.23; Mo -0.08 -0.02 -8.92; N 0.37 6.94 5.74; Mo -0.99 2.53 -8.87; Mo 0.91 -6.43 -6.66; Ti -1.10 6.08 6.96; Mo 2.68 -0.01 -8.92; Mo 0.93 -2.55 -8.91; Mo -2.75 -7.72 -4.45; Mo -2.83 -0.03 -8.90; Mo 1.72 2.53 -8.88; Ti 1.83 6.08 6.96; Mo 1.81 6.43 -6.65; Mo -1.82 -6.43 -6.68; Mo -1.83 -2.57 -8.92; Ti -0.94 -0.81 9.48; Ti 0.48 1.78 9.48; N 0.64 -5.09 8.22; Ti 1.99 -0.81 9.48; N 0.39 5.20 8.21; Mo -3.67 2.55 -8.87; N -2.31 -5.09 8.22; Ti -2.45 1.78 9.48; Ti -2.23 -6.78 6.96; N -2.55 5.20 8.21; Ti 0.58 -3.39 9.48; Ti 3.41 1.77 9.48; N 3.33 5.21 8.21; Mo -0.86 -5.10 -8.89; N 3.59 -5.09 8.22; Mo 0.92 5.14 -8.89; Ti -2.36 -3.39 9.48; Mo 1.86 -5.11 -8.89; Mo -1.79 5.15 -8.90; Ti -1.06 4.35 9.48; Ti 1.89 4.35 9.48; Ti 3.52 -3.39 9.48; N -0.97 0.92 10.68; N 0.51 -1.67 10.69; Mo -3.60 -5.11 -8.90; N 1.95 0.91 10.68; N -2.41 -1.67 10.68; Ti -0.82 -5.96 9.47; N 0.45 3.50 10.68; Ti 0.55 1.24 -11.24; N 3.43 -1.68 10.69; Ti -0.92 -1.34 -11.24; Ti 1.97 -1.35 -11.24; N -2.49 3.49 10.68; N -0.91 -4.25 10.70; Ti -2.37 1.25 -11.25; N 2.04 -4.25 10.70; Ti 0.32 6.91 9.47; N 3.38 3.50 10.68; Ti 0.52 -3.92 -11.24; Ti -1.01 3.83 -11.27; Ti -3.82 -1.34 -11.24; Ti 1.96 3.83 -11.26; Mo -2.69 -7.69 -8.90; Ti -2.40 -3.92 -11.24; Ti 3.27 6.91 9.47; N -1.13 6.05 10.68; Ti 3.47 -3.92 -11.25; N 1.84 6.06 10.68; N 5.00 -4.24 10.69; Ti -3.99 3.82 -11.27; Ti 0.31 6.38 -11.27; Ti -0.85 -6.49 -11.26"}, "run_times": ["relaxations with the learned potential PET-MAD, which propose the guest's sites, 3 runs (128 to 175 atoms): 99 to 216 s each on 16 vCPUs (AMD EPYC).", "r²SCAN relaxation, 21 runs (128 to 175 atoms): 151 to 854 s each on 8 vCPUs (AMD EPYC, Intel Xeon).", "r²SCAN single point, with a search for lower electronic states, in the DFT code, 14 runs (128 to 176 atoms): 35 to 260 s each on one H200.", "r²SCAN single point, with a search for lower electronic states, in the DFT code (128 atoms): 604 s on 16 vCPUs (AMD EPYC).", "PBEsol stresses of the perfect crystal, for its lattice, in the DFT code (1 atoms): 5 s on 16 vCPUs (AMD EPYC).", "PBEsol single point, with a search for lower electronic states, in the DFT code, 5 runs (128 to 176 atoms): 31 to 107 s each on one H200.", "PBEsol single point, with a search for lower electronic states, in the DFT code (128 atoms): 269 s on 16 vCPUs (AMD EPYC).", "RPBE stresses of the perfect crystal, for its lattice, in the DFT code (1 atoms): 4 s on 16 vCPUs (AMD EPYC).", "RPBE single point, with a search for lower electronic states, in the DFT code, 6 runs (128 to 176 atoms): 30 to 105 s each on one H200.", "RPBE single point, with a search for lower electronic states, in the DFT code (128 atoms): 164 s on 16 vCPUs (AMD EPYC).", "PBEsol single point, with a search for lower electronic states, in the DFT code, 2 runs (175 atoms): 31 to 40 s each on one H100.", "RPBE single point, with a search for lower electronic states, in the DFT code (175 atoms): 31 s on one H100.", "r²SCAN relaxation, 6 runs (175 to 176 atoms): 27 to 55 s each on one H200."]}